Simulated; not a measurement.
{"formula": "Co5Ga", "space_group": "C2/m", "property": "surface energy and work function", "of": {"face": "(0 1 0)", "termination": "half a plane of CoGa, with 2 Co at 1.27 Å beneath it as cut"}, "method": {"name": "r²SCAN on a slab", "program": "dft", "known_error": "In our r²SCAN tests on four faces of Fe and Ni, work functions were 0.25 to 1.0 eV too low, and Fe's mean surface energy matched measurement; other magnets' are untested."}, "notes": ["The slab was started in the crystal's magnetic order, and no other was tried at the face.", "The surface stress is rough: in our test on one face of a metal, it went from 0.8 to 1.9 N/m with the mesh and the thickness.", "The moments are sizes, for each element's outermost atoms, however deep those lie. Each is within a sphere whose radius is about 0.4 of its atom's shortest bond, so a change in that bond at the face changes the value by that alone.", "The cut leaves half of one plane on each side, and a face that ends in a whole plane can have very different values.", "The cut breaks 39.0 Co–Co (2.49 to 2.57 Å) and 27.9 Co–Ga (2.52 to 2.53 Å) bonds per nm², for the two new faces together.", "The slab is bare and stoichiometric. A learned potential (PET-OMat) chose its cut and starting positions, from which r²SCAN relaxed it. A reconstruction may have been missed, and no other thickness was tried.", "The remaining notes are on the crystal's structure and ground state.", "r²SCAN puts the magnetic metals Cr, Fe and Co too low in energy beside many of their compounds, so one that has been made can seem unstable, most of all where that element is among its competing phases.", "r²SCAN can give a metal moments that are too large, or that the real one lacks, and can choose the wrong order."], "values": {"surface_energy_J_per_m2": 2.23, "work_function_eV": 4.63, "tensile_surface_stress_averaged_over_directions_N_per_m": 2.6, "outer_atoms_move_out_from_slab_middle_A": {"Co": -0.22, "Ga": 0.0}, "moment_within_spheres_of_topmost_atoms_μB": {"Co": 1.91}, "their_moment_within_spheres_in_the_crystal_μB": {"Co": 1.82}}, "structure": {"cell": {"a": 4.374, "b": 7.557, "c": 4.357, "beta": 109.63}, "sites": [["Co", "2a", 0, 0, 0], ["Co", "4g", 0, 0.3301, 0], ["Co", "4h", 0, 0.1665, 0.5], ["Ga", "2d", 0, 0.5, 0.5]], "relaxed_in": "r²SCAN", "starting_structure": "a calculated one from the Alexandria database", "slab": {"atoms": 36, "thickness_A": 11.3, "surface_cell": {"a": 5.03, "b": 7.14, "gamma": 89.8}}}, "ground_state": {"method": "r²SCAN", "program": "dft", "energy_above_hull_meV_per_atom": 49, "magnetic_order": "ferromagnetic"}, "notes_on_the_results": {"notes": ["Another cut of this face gives 2.19 J/m², as the mean of its two sides.", "The remaining notes are on the crystal's structure and ground state.", "Another structure of this formula, one from Alexandria in space group C2/m too but with its atoms arranged differently, lies 8 meV per atom below the crystal."]}, "run_times": {"this_property": ["The learned potential PET-OMat, first guess at the structure, which DFT may not use (6 atoms): 9 s on 4 vCPUs (Intel Xeon).", "The learned potential PET-OMat, screening and relaxations of candidate slabs, 3 runs (at most 96 atoms): from 30 s (1 face) to 2.7 min (14 faces) on 16 vCPUs (AMD EPYC), summing to 3.9 min.", "r²SCAN relaxation in a fixed cell, 5 runs (spin-polarised, cell with vacuum): from 1.7 min (18 atoms, 81 k-points, 4 steps) to 4.5 min (36 atoms, 45 k-points, 5 steps) on 16 vCPUs (Intel Xeon), summing to 15 min.", "r²SCAN single point, 10 runs (spin-polarised): from 37 s (6 atoms, 2,704 k-points) to 5.2 min (18 atoms, 169 k-points, cell with vacuum) on 16 vCPUs, summing to 27 min.", "Together these used 12 vCPU-hours.", "These runs were for 5 cuts of its faces together."]}}